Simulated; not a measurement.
{"formula": "PbCdOF2", "space_group": "Cmcm", "property": "spin–orbit splittings at the band edges", "method": {"name": "r²SCAN with spin–orbit coupling", "program": "dft", "known_error": "In our tests on 11 semiconductors with no atom heavier than tellurium, r²SCAN's split-off energies were typically 5% under the measured ones (in Carrier and Wei, arXiv:cond-mat/0403409), while its gaps are usually too narrow, and its spin splittings have had only one test against measurement (Sakano et al., arXiv:1205.3005)."}, "notes": ["The bands, and so the gap, were made self-consistent with spin–orbit coupling, with no atom moved.", "The crystal has an inversion, which with time reversal keeps every level twofold, so no band's spins are split.", "Coordinates of k are in the reciprocal axes of the conventional cell.", "The remaining notes are on the crystal's structure and ground state.", "The gap of an oxide of Zn, Cd, In or tetravalent Sn in r²SCAN+rVV10 is often half the real one."], "structure": {"cell": {"a": 3.593, "b": 10.961, "c": 7.83}, "sites": [["Pb", "4c", 0, 0.2793, 0.25], ["Cd", "4a", 0, 0, 0], ["O", "4c", 0, 0.9145, 0.25], ["F", "8f", 0, 0.3643, 0.5403]], "relaxed_in": "r²SCAN+rVV10", "starting_structure": "a calculated one from the Alexandria database"}, "values": {"r²SCAN_gap_without_the_coupling_eV": 2.41, "r²SCAN_gap_with_the_coupling_eV": 2.31, "valence_top_at": "zone-boundary point k = (0, 1, 0)", "conduction_bottom_at": "zone-boundary point k = (0, 1, 0)", "valence_spin_splitting_meV": 0, "valence_spin_splitting_coefficient_α_eV_Å": 0, "conduction_spin_splitting_meV": 0, "conduction_spin_splitting_coefficient_α_eV_Å": 0}, "ground_state": {"method": "r²SCAN+rVV10", "program": "dft", "energy_above_hull_meV_per_atom": 14, "magnetic_order": "none"}, "notes_on_the_results": {"notes": ["Without the coupling, neither edge is a threefold level that lies clear of the other bands, so no split-off energy is given."]}, "run_times": {"this_property": ["r²SCAN single point, 2 runs (10 atoms): 6 s (81 k-points) and 9 s (288 k-points) on 4 vCPUs (AMD EPYC).", "r²SCAN single point with band energies, 2 runs (10 atoms, 81 k-points): 5 s (bands at 4 k-points) and 10 s (bands at 97 k-points) on 4 vCPUs (AMD EPYC).", "r²SCAN+SOC single point with band energies (10 atoms, 81 k-points, with a search for the band edges over many further k-points): 14 s on 16 vCPUs (Intel Xeon).", "Together these used 5.7 vCPU-minutes."]}}